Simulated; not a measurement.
{"formula": "LiCrZrS4", "space_group": "Imma", "property": "magnetic ground state among collinear orders", "method": {"name": "r²SCAN", "program": "dft", "known_error": "On insulators without a U in our tests, it told rightly whether a magnet has a net moment or is an antiferromagnet in 124 of 135, missed measured ordered moments by 0.4 μB on average, and gave an order to 9 of 22 that really have none. Its competing phases and elements may have used any of our builds. Put on one zero, their energies agreed within 0.13 meV per atom in nine of ten, but about one magnetic run in fifty ended in another state."}, "notes": ["The moments are spins alone, and a site's is that within a sphere whose radius is about 0.4 of its atom's shortest bond.", "A label such as S1 counts that element's sites, in the structure's order."], "caution": "Some of these results are doubtful; see the notes after them.", "values": {"magnetic_order": "antiferromagnetic", "kind_of_order_is_decided_in_this_method": true, "net_moment_μB_per_formula_unit": 0.0, "site_moments_μB": {"Cr": [2.77, -2.77], "S1": [0.04, -0.04]}, "list_of_orders": [{"order": "the ground state's order (spins opposed in none of the Cr–Cr pairs at 3.63 Å, all at 6.33 Å and none at 7.45 Å)", "energy_meV_per_magnetic_atom": -8.3}, {"order": "spins opposed in none of the Cr–Cr pairs at 3.63 Å, half at 6.33 Å and all at 7.45 Å", "energy_meV_per_magnetic_atom": -4.4}, {"order": "parallel spins", "energy_meV_per_magnetic_atom": 0}, {"order": "spins opposed in half of the Cr–Cr pairs at 3.63 Å, half at 6.33 Å and all at 7.45 Å", "energy_meV_per_magnetic_atom": 2.0}, {"order": "spins opposed in all of the Cr–Cr pairs at 3.63 Å, none at 6.33 Å and none at 7.45 Å", "energy_meV_per_magnetic_atom": 10.3}]}, "structure": {"cell": {"a": 7.263, "b": 7.448, "c": 10.242}, "sites": [["Li", "4e", 0, 0.25, 0.6342], ["Cr", "4c", 0.25, 0.25, 0.25], ["Zr", "4a", 0, 0, 0], ["S", "8h", 0, 0.0304, 0.2489], ["S", "8i", 0.2427, 0.25, 0.0106]], "relaxed_in": "r²SCAN", "starting_structure": "a calculated one, made by putting other elements into a structure from the Materials Project or the Crystallography Open Database and relaxing it with the learned potential PET-OMat"}, "ground_state": {"method": "r²SCAN", "program": "dft", "energy_above_hull_meV_per_atom": 11}, "notes_on_the_results": {"notes": ["By their coarse meshes of k-points, the list's energies can be several meV off.", "Spins are parallel out to 3.63 Å, and opposed in all of the Cr–Cr pairs at 6.33 Å and in none at 7.26 Å. The spins form alternating (001) layers, 5.1 Å apart.", "This is the lowest state found from nine collinear starts. The list's distances and energies, per Cr, are from rougher runs with fewer k-points, on the structure relaxed from parallel spins. With the full k-points, and relaxed only where that promised a gain, this state lies 8.1 meV per Cr below parallel spins. Relaxing this order promised next to no gain, so its structure is the one to which the parallel start relaxed. The list leaves out further states, from +5.1 up.", "Without a U, the gap in r²SCAN of a compound with moments on an open d shell can be several times too narrow."]}}